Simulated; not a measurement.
{"formula": "WCo3", "space_group": "Pmmn", "property": "electric field gradients and quadrupole couplings", "method": {"name": "r²SCAN", "program": "dft", "known_error": "In our tests on 74 crystals, none a known magnet or with a U, 83 quadrupole couplings lay typically 10% from the measured ones, but small ones can be far off, and in four salts with nearly degenerate d orbitals Fe's Mössbauer splittings were mostly 1.6 to 3 times too large."}, "notes": ["The gradients are for atoms at rest. Vzz is the tensor's principal value of largest size. A coupling is the size of eQVzz/h, for the isotope's tabulated quadrupole moment Q (Stone, IAEA, INDC(NDS)-0833, 2021). A site's number counts its element's sites in the structure's order.", "Spin–orbit coupling is left out, which can move the gradients at and beside W. In our tests it moved some heavy elements' by next to nothing, and Bi's in Bi₂Se₃ by over half.", "We haven't compared a gradient at W with measurement, so the known error doesn't cover it.", "The gradients are those of the magnetic state, whose order, uneven filling of the orbitals or slight distortion can give a site a gradient or an asymmetry that the structure's symmetry forbids. Where it makes a site's atoms differ, the largest is given. An NQR line leaves out the hyperfine field of that order, which would split it.", "The remaining notes are on the crystal's structure and ground state.", "r²SCAN puts the magnetic metals Cr, Fe and Co too low in energy beside many of their compounds, so one that has been made can seem unstable, most of all where that element is among its competing phases.", "r²SCAN can give a metal moments that are too large, or that the real one lacks, and can choose the wrong order."], "caution": "Some of these results are doubtful; see the notes after them.", "values": {"sites": {"W": {"Vzz_1e21_V_per_m2": -4.51, "asymmetry": 0.73}, "Co1": {"Vzz_1e21_V_per_m2": -2.49, "asymmetry": 0.7, "Vzz_axis": "along a", "isotope": "59Co", "quadrupole_coupling_size_MHz": 25.2, "highest_NQR_line_MHz": 5.13}, "Co2": {"Vzz_1e21_V_per_m2": 2.72, "asymmetry": 0.29, "Vzz_axis": "along its bonds to Co and W", "isotope": "59Co", "quadrupole_coupling_size_MHz": 27.7, "highest_NQR_line_MHz": 5.88}}}, "structure": {"origin_choice": 2, "cell": {"a": 4.128, "b": 5.124, "c": 4.39}, "sites": [["W", "2a", 0.25, 0.25, 0.1619], ["Co", "2b", 0.25, 0.75, 0.1828], ["Co", "4e", 0.25, -0.0024, 0.6645]], "relaxed_in": "r²SCAN", "starting_structure": "a calculated one from the Alexandria database"}, "ground_state": {"method": "r²SCAN", "program": "dft", "energy_above_hull_meV_per_atom": 105, "magnetic_order": "antiferromagnetic"}, "notes_on_the_results": {"notes": ["By Löwdin's projections, Co1's d orbitals hold 7.76 electrons, and dxy + dx²−y² − (dxz + dyz)/2 − dz² is −0.07, with z along the axis of Vzz; Co2's d orbitals hold 7.83 electrons, and dxy + dx²−y² − (dxz + dyz)/2 − dz² is +0.08, with z along the axis of Vzz. These counts move charge from anions to cations, so they compare only between sites with like neighbours, and to about 0.03 electron. A positive imbalance makes Vzz more positive, but uneven p orbitals, which aren't counted, often outweigh it.", "At W, a coarser mesh of k-points may change the gradient by up to a quarter, or by 0.04 × 10²¹ V/m² where it is small.", "The remaining notes are on the crystal's structure and ground state.", "Another structure of this formula, a measured one (COD 1524836) in space group P6_3/mmc, lies 17 meV per atom below the crystal."]}, "run_times": {"this_property": ["r²SCAN single point with electric field gradients, 2 runs (16 atoms, spin-polarised): 28 s (448 k-points) and 1.8 min (990 k-points) on 16 vCPUs.", "r²SCAN single point (16 atoms, 448 k-points, spin-polarised): 48 s on 16 vCPUs (AMD EPYC).", "Together these used 48 vCPU-minutes."]}}